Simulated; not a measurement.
{"formula": "C12H8O2", "space_group": "P2_1/c", "property": "effective masses", "method": {"name": "r²SCAN+rVV10 without spin–orbit coupling or phonons, as the bare bands' conductivity masses, averaged over each edge's carriers at 300 K", "program": "The DFT code and BoltzTraP2 26.3.1"}, "notes": ["A carrier's mass is the harmonic mean over directions.", "The distance to the next band is the least at one k-point, among the states within 0.1 eV of the edge.", "Values are capped at 50 mₑ. A heavier mass is only rough, and the interpolation's noise can make it far too light.", "Coordinates of k are in the reciprocal axes of the conventional cell."], "caution": "Some of these results are doubtful; see the notes after them.", "structure": {"cell": {"a": 3.66, "b": 11.792, "c": 9.41, "beta": 89.71}, "sites": [["C", "4e", 0.0752, 0.1227, 0.1958], ["C", "4e", 0.1757, 0.1903, 0.3189], ["C", "4e", 0.1759, 0.0031, 0.1997], ["C", "4e", 0.3321, 0.5429, 0.8162], ["C", "4e", 0.3424, 0.1439, 0.4326], ["C", "4e", 0.4209, 0.0243, 0.4395], ["H", "4e", 0.1089, 0.2202, 0.8173], ["H", "4e", 0.1166, 0.5477, 0.6064], ["H", "4e", 0.3888, 0.6329, 0.8171], ["H", "4e", 0.4155, 0.1988, 0.5198], ["O", "4e", 0.0925, 0.6643, 0.4059]], "relaxed_in": "r²SCAN+rVV10", "starting_structure": "a measured one from the Crystallography Open Database"}, "values": {"electron_mass_mₑ": 2.5, "electron_masses_by_direction_mₑ": {"at 3° from a": 0.93, "at 3° from the normal to the ab plane": 10, "along b": "over 50"}, "electron_density_of_states_mass_mₑ": 6.0, "effective_density_of_conduction_states_at_300_K_per_cm3": 3.7e+20, "conduction_bottom_at": "Γ", "distance_to_the_next_conduction_band_eV": 0.0, "hole_mass_mₑ": 4.6, "hole_masses_by_direction_mₑ": {"along b": 3.0, "at 18° from c": 3.6, "at 18° from the normal to the bc plane": 23}, "hole_density_of_states_mass_mₑ": 8.2, "effective_density_of_valence_states_at_300_K_per_cm3": 5.9e+20, "valence_top_at": "near k = (0.01, 0, 0.28)", "distance_to_the_next_valence_band_eV": 0.0}, "ground_state": {"method": "r²SCAN+rVV10", "program": "dft", "energy_above_hull_meV_per_atom": 276, "magnetic_order": "none"}, "notes_on_the_results": {"notes": ["Electrons, whose edge lies at Γ: 0.93 mₑ at 3° from a, 10.2 at 3° from the normal to the ab plane and 690 along b, with a harmonic mean of 2.54. Their density-of-states mass, with all bands and valleys, is 5.97 mₑ. Two bands meet at the edge, to within 5 meV.", "HSE06 puts the valence top near k = (0.25, 0, −0.33), so the holes' masses may differ from these.", "A check of the slopes at some points suggests that the interpolation makes the holes about 8% too heavy.", "The remaining notes are on the crystal's structure and ground state.", "Another structure of this formula, one from the Materials Project in space group Pbcn, whose strongest bonds, judged by their lengths, form chains, lies 27 meV per atom below the crystal.", "In our tests on crystals of molecules, so narrow a gap in r²SCAN+rVV10 was typically 25 to 40% narrower than HSE06's, which may itself be too narrow."], "on_the_method": {"known_error": "We have no test on crystals of molecules or on bands as narrow as its holes', whose masses depend strongly on the functional, and whose real carriers often hop as small polarons."}}, "run_times": {"this_property": ["r²SCAN+rVV10 single point with band energies, 7 runs (44 atoms, 56 k-points): from 6 s (bands at 46 k-points) to 26 s (bands at 320 k-points) on 16 vCPUs (AMD EPYC), summing to 1.8 min.", "BoltzTraP2, band interpolation and Boltzmann transport (44 atoms, 8 bands, 558 irreducible k-points): 28 s on 4 vCPUs (AMD EPYC).", "Together these used 30 vCPU-minutes."]}}